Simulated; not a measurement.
{"formula": "BaCa3Mg2", "space_group": "P4/mmm", "property": "plasma frequency and Fermi velocity", "method": {"name": "r²SCAN", "program": "The DFT code and BoltzTraP2 26.3.1", "known_error": "In our tests on 28 metals, its plasma frequencies missed the measured ones by 13% in the median and were mostly too high, most of all in the magnets Fe and FeSn, at 1.7 and 2.6 times the measured."}, "notes": ["BoltzTraP2 interpolated the bands from 10842 irreducible k-points. The sums over the Fermi surface are at 300 K, without spin–orbit coupling, averaged over magnetic domains. The plasma frequency is Drude's, unscreened. All electrons are taken to have one mean free path λ, which isn't calculated. Correlations that make electrons heavier are left out.", "These are the figures of the magnetic order that is given, and can change much with that order."], "caution": "The crystal's structure or ground state is in some doubt; see the notes after the results.", "values": {"plasma_frequency_eV": 3.21, "rms_fermi_velocity_1e5_m_per_s": 4.41, "resistivity_times_mean_free_path_1e-16_ohm_m2": 23.6, "lowest_plasma_frequency_eV": 2.16, "highest_plasma_frequency_eV": 3.62, "resistivity_times_mean_free_path_along_best_axis_1e-16_ohm_m2": 19.8, "resistivity_times_mean_free_path_along_worst_axis_1e-16_ohm_m2": 38.9}, "structure": {"cell": {"a": 4.017, "c": 14.372}, "sites": [["Ba", "1a", 0, 0, 0], ["Ca", "1d", 0.5, 0.5, 0.5], ["Ca", "2h", 0.5, 0.5, 0.2265], ["Mg", "2g", 0, 0, 0.3642]], "relaxed_in": "r²SCAN", "starting_structure": "a calculated one from the Alexandria database"}, "ground_state": {"method": "r²SCAN", "program": "dft", "energy_above_hull_meV_per_atom": 33, "magnetic_order": "antiferromagnetic"}, "notes_on_the_results": {"notes": ["The plasma frequency is 3.62 eV in the ab plane and 2.16 along c, with a root mean square of 3.21. On their own k-mesh, these sums have 0.78 states per eV and atom at the Fermi level.", "The resistivity times λ is 19.8 × 10⁻¹⁶ Ω m² in the ab plane and 38.9 along c, with a harmonic mean of 23.6.", "The remaining notes are on the crystal's structure and ground state.", "Only some starts reach its moments, and DFT often gives such a metal moments that the real one lacks, so this one's may not be real."]}, "run_times": {"this_property": ["r²SCAN single point with band energies, 27 runs (12 atoms, 192 k-points, spin-polarised): from 33 s (bands at 44 k-points) to 2.0 min (bands at 986 k-points) on 16 vCPUs (AMD EPYC), summing to 37 min.", "BoltzTraP2, band interpolation and Boltzmann transport, 5 runs (12 atoms, 20 bands): from 5 s (44 irreducible k-points) to 20 s (1,469 irreducible k-points) on 4 vCPUs (AMD EPYC), summing to 44 s.", "BoltzTraP2, band interpolation and Boltzmann transport, 2 runs (12 atoms, 20 bands): 55 s (3,795 irreducible k-points) and 6.7 min (10,842 irreducible k-points) on 32 vCPUs (AMD EPYC).", "Together these used 14 vCPU-hours."]}}